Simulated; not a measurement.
{"what": "The passage of one Re atom through monolayer h-BN with a 21.8° tilt boundary of pentagons and heptagons, with B–B bonds.", "series": ["Metals through monolayer h-BN with a 21.8° tilt boundary of pentagons and heptagons, with B–B bonds (the metal changes)", "Re through openings in monolayer h-BN (the opening changes)"], "method": "Plane-wave PAW DFT in our DFT code, with a smooth cutoff about 510 eV, Gaussian smearing of 0.01 eV, a dipole correction and a search for lower electronic states at each minimum and top. Structures, and every value that names no other method, are from r²SCAN+rVV10 on Γ alone, at its own lattice constant. The values of HSE06+rVV10, rev-vdW-DF2, RPBE are single points at those structures, and not their own minima or saddles. HSE06's rVV10 has our DFT code's own fitted damping. RPBE has no dispersion. The periodic cell is neutral, with one guest, and the sheet free-standing, with no substrate, metal film or field. Energies are static, with no zero-point or thermal terms, and with collinear spin and no spin–orbit coupling.", "search": "The learned potential PET-MAD-S 1.6 proposed the structures: it dropped the atom on up to ten spots of each face (or of one, where they're alike) and put it at 16 random places in the sheet, all within 2.3 Å of the defect's middle, and relaxed 14 ways through, of which 1 had its minima relaxed in DFT. The minima and tops given here were then relaxed in r²SCAN+rVV10, with every atom free and the cell fixed, the tops by a climbing elastic band. The atom was also dropped into the widest channel in r²SCAN+rVV10 itself. The path is the lowest over all those hops, which may be joined through copies by symmetry. Hops that looked far lower than the highest weren't climbed. No path was tried on which the atom stays behind in place of one of the sheet's, so a lower route may exist.", "lab_check": "The barriers are unchecked, as we found no measured one for a metal's passage through a known opening. Against related measurements, mostly on supported sheets or bulk crystals, r²SCAN+rVV10 missed two of our marks. Taking a top under the free atom's energy plus 0.3 eV as passable, it gave 4 of 5 reported outcomes (3 of them inferred with DFT's help), but not the only one that was blocked, Au at bilayer silica. For K on graphene it gave a binding 46% (0.46 eV) stronger, and a height just over 7% lower, than those on graphite, against marks of 25% and 7%. It met our marks on 6 bond lengths in graphene's holes (1.2% off on average; 4 are EXAFS fits of N-doped carbon powders) and on adatoms' sites and magnetism (5 of 6 right, but not Co's site).", "known_errors": "The search can miss a lower path or minimum. A second one, with other random starts and twice the effort, moved 5 of 58 random cases' barriers by over 0.1 eV: one down by 0.4 eV (53%), and four up by 8 to 14%. Another learned potential led DFT to a barrier over 0.1 eV lower in 2 of 27 (by 4 to 5%), and to such a deeper minimum in 1 of 28 (by 7% of its binding). Cells about twice as large moved 10 barriers by 0.05 eV on average (1.5% of their mean, but 45% of the smallest), and their binding energies by up to 7%, though the cases that depend most on the k-mesh weren't among them. In 4 cases VASP, on the same structures, differed by up to 0.02 eV in the barrier (at most 8%) and up to 0.13 eV in the binding energy (29% of that one).", "definitions": "A minimum counts if the guest has pulled none of the sheet's atoms from its place and lies within 3.1 Å of the defect's axis, or else only where no other was found. A landing is the lowest such one that an atom dropped from that side relaxed into, which can lie within the sheet, or at which the proposed paths stopped at over 0.5 Å from the middle on that side, if the way from there has the same top. A barrier is the path's top over that landing, so it leaves out the energy to get away again afterwards. The binding energy is the free atom's and the empty sheet's, less that of the deepest minimum that counts, which needn't lie on the path. A height is over the sheet's middle plane, as that lies about the atom. The solid metal is hcp Re.", "empty_sheet": {"cell": "B48N48", "unstrained_lattice_constant_A": 2.499, "faces_are_alike": false, "widest_straight_channel_radius_to_the_nuclei_A": 1.59, "buckling_A": 2.13, "cell_moment_muB": {"r²SCAN+rVV10": 0.0, "HSE06+rVV10": 0.0, "rev-vdW-DF2": 0.0, "RPBE": 0.0}, "highest_filled_and_lowest_empty_level_from_the_upper_vacuum_eV": {"r²SCAN+rVV10": [-5.38, -2.05], "HSE06+rVV10": [-5.95, -1.81]}, "about": "The cell holds two opposed boundaries, 9.7 Å apart, and its sides were relaxed before the guest came. The second has the other element's like bonds, and the levels can be its."}, "free_atom_moment_muB": {"r²SCAN+rVV10": 5.0, "HSE06+rVV10": 5.0, "rev-vdW-DF2": 5.0, "RPBE": 5.0}, "outcome": "In r²SCAN+rVV10 the cell's moment is 3 μB at the upper landing and 1 at the top, so the barrier assumes that the spin changes freely on the way.", "energies": {"barrier_from_above_eV": {"r²SCAN+rVV10": 1.95, "HSE06+rVV10": 2.1, "rev-vdW-DF2": 1.68, "RPBE": 1.86}, "barrier_from_below_eV": {"r²SCAN+rVV10": 1.35, "HSE06+rVV10": 1.38, "rev-vdW-DF2": 1.36, "RPBE": 1.5}, "binding_energy_eV": {"r²SCAN+rVV10": 1.33, "HSE06+rVV10": 0.95, "rev-vdW-DF2": 1.4, "RPBE": 0.94}, "top_over_the_free_atom_eV": {"r²SCAN+rVV10": 0.62, "HSE06+rVV10": 1.14, "rev-vdW-DF2": 0.27, "RPBE": 0.92}, "deepest_minimum_over_the_solid_metal_eV": {"r²SCAN+rVV10": 6.63}, "top_over_the_solid_metal_eV": {"r²SCAN+rVV10": 8.58}, "deepest_minimum_over_an_adatom_on_the_perfect_sheet_eV": {"r²SCAN+rVV10": -1.11, "HSE06+rVV10": -0.74, "rev-vdW-DF2": -1.22, "RPBE": -1.11}, "top_over_an_adatom_on_the_perfect_sheet_eV": {"r²SCAN+rVV10": 0.84, "HSE06+rVV10": 1.35, "rev-vdW-DF2": 0.46, "RPBE": 0.75}}, "agreement": {"barrier_from_above": "The 4 functionals span 0.42 eV (22% of r²SCAN+rVV10's value), and agree on the sign.", "binding_energy": "The 4 functionals span 0.46 eV (35% of r²SCAN+rVV10's value), and agree on the sign.", "top_over_the_free_atom": "The 4 functionals span 0.87 eV (140% of r²SCAN+rVV10's value), and agree on the sign."}, "rates": {"about": "log₁₀ of the passages a second of an atom at the upper landing, by Arrhenius's law with an assumed, and not calculated, attempt frequency of 10¹³ per second. It leaves out getting away on the far side, and the atom's leaving by easier ways.", "at_100_C": {"r²SCAN+rVV10": -13.3, "HSE06+rVV10": -15.4, "rev-vdW-DF2": -9.7, "RPBE": -12.1, "spread_in_decades": 5.7}, "at_400_C": {"r²SCAN+rVV10": -1.6, "HSE06+rVV10": -2.7, "rev-vdW-DF2": 0.4, "RPBE": -0.9, "spread_in_decades": 3.1}}, "landing_from_above": {"height_A": 2.16, "nearest_neighbours_A": {"B": [2.04, 2.04]}, "guest_hirshfeld_moment_muB": 2.94, "guest_bader_charge_e": -0.08, "largest_move_of_a_sheet_atom_A": 0.53, "cell_moment_muB": {"r²SCAN+rVV10": 3.0, "HSE06+rVV10": 3.0, "rev-vdW-DF2": 3.0, "RPBE": 3.0}, "highest_filled_and_lowest_empty_level_from_the_upper_vacuum_eV": {"r²SCAN+rVV10": [-4.48, -2.76], "HSE06+rVV10": [-4.76, -2.35]}}, "landing_from_below": {"height_A": -1.32, "nearest_neighbours_A": {"N": [1.94], "B": [2.1, 2.12, 2.18]}, "guest_hirshfeld_moment_muB": 0.94, "guest_bader_charge_e": 0.37, "sheet_bonds_opened": ["B–B from 1.66 to 2.23 Å", "B–N from 1.52 to 2.60 Å"], "largest_move_of_a_sheet_atom_A": 2.87, "cell_moment_muB": {"r²SCAN+rVV10": 1.0, "HSE06+rVV10": 1.0, "rev-vdW-DF2": 1.0, "RPBE": 1.0}, "highest_filled_and_lowest_empty_level_from_the_upper_vacuum_eV": {"r²SCAN+rVV10": [-4.52, -3.13], "HSE06+rVV10": [-4.99, -2.94]}}, "top_of_the_path": {"height_A": 0.45, "nearest_neighbours_A": {"N": [1.89, 2.1], "B": [1.92, 2.04, 2.09, 2.35]}, "guest_hirshfeld_moment_muB": 0.63, "guest_bader_charge_e": 0.46, "sheet_bonds_opened": ["B–N from 1.52 to 3.06 Å"], "largest_move_of_a_sheet_atom_A": 1.53, "cell_moment_muB": {"r²SCAN+rVV10": 1.0, "HSE06+rVV10": 1.0, "rev-vdW-DF2": 1.0, "RPBE": 1.0}, "highest_filled_and_lowest_empty_level_from_the_upper_vacuum_eV": {"r²SCAN+rVV10": [-4.34, -3.26], "HSE06+rVV10": [-4.74, -2.94]}, "energy_of_bending_the_sheet_alone_eV": 6.67}, "path": {"about": "From above to below, in r²SCAN+rVV10. Energies count from the landing from above, and the images' include the smearing's entropy.", "steps": [{"minimum_eV": 0.0, "height_A": 2.16, "nearest_neighbours_A": {"B": [2.04, 2.04]}}, {"hop": "not climbed, as it looked far lower than the highest"}, {"minimum_eV": 0.61, "height_A": 1.51, "nearest_neighbours_A": {"N": [1.96], "B": [2.09, 2.13, 2.16]}}, {"hop": "climbed", "top_eV": 1.95, "images_height_A": [1.51, 0.45, -1.16, -1.21, -1.04, -1.17, -1.26, -1.32, -1.32], "images_eV": [0.61, 1.95, 1.31, 1.38, 1.24, 1.07, 0.89, 0.68, 0.6], "images_cell_moment_muB": [1.0, 1.0, 1.0, 1.0, 1.0, 1.0, 1.0, 1.0, 1.0], "its_dips_relaxed": [{"minimum_eV": 1.31, "height_A": -1.16, "nearest_neighbours_A": {"N": [1.97], "B": [2.05, 2.09, 2.1, 2.52]}}]}, {"minimum_eV": 0.6, "height_A": -1.32, "nearest_neighbours_A": {"N": [1.94], "B": [2.1, 2.12, 2.18]}}], "crosses_this_far_from_the_axis_A": 0.4}, "structures": {"about": "Cartesian positions in Å, from r²SCAN+rVV10, of the guest and of 24 of the sheet's atoms about its way.", "cell": [[13.252, 0.0, 0.0], [0.0, 19.331, 0.0], [0.0, 0.0, 14.0]], "empty": ["N 2.84 1.18 1.08", "B 0.93 -3.14 0.40", "B 1.44 0.83 1.02", "B 1.44 -0.83 1.02", "N 0.45 -1.79 0.70", "B 3.67 0.00 1.03", "N 2.84 -1.18 1.08", "N 2.35 -3.44 0.35", "B 3.33 -2.42 0.64", "B -0.96 -1.41 0.66", "N -3.78 -1.18 1.08", "B -3.30 -2.42 0.64", "N -1.87 -2.55 0.48", "B -2.95 0.00 1.03", "N -1.51 0.00 0.80", "N -3.78 1.18 1.08", "B -3.30 2.42 0.64", "N 0.00 -4.20 0.11", "B -1.41 -3.88 0.17", "N -1.87 2.55 0.48", "B -1.41 3.88 0.17", "N 0.45 1.79 0.70", "B -0.96 1.41 0.66", "B 0.93 3.14 0.40"], "landing_from_above": ["Re 0.69 0.00 3.10", "N 2.86 1.19 1.24", "B 0.94 -3.11 0.32", "B 1.43 1.04 1.51", "B 1.43 -1.04 1.51", "N 0.45 -1.78 0.71", "B 3.66 0.00 1.14", "N 2.86 -1.19 1.24", "N 2.36 -3.40 0.30", "B 3.33 -2.38 0.64", "B -0.95 -1.41 0.67", "N -3.78 -1.18 1.12", "B -3.30 -2.40 0.61", "N -1.87 -2.52 0.42", "B -2.95 0.00 1.09", "N -1.50 0.00 0.88", "N -3.78 1.18 1.12", "B -3.30 2.40 0.62", "N 0.00 -4.15 -0.01", "B -1.41 -3.86 0.08", "N -1.87 2.52 0.42", "B -1.41 3.86 0.09", "N 0.45 1.78 0.71", "B -0.95 1.41 0.67", "B 0.93 3.11 0.33"], "landing_from_below": ["Re -0.14 0.01 -2.56", "N 2.73 1.14 -1.07", "B 1.07 -3.48 -0.89", "B 1.30 0.98 -1.37", "B 1.45 -1.20 -1.82", "N 0.66 -2.39 -1.66", "B 3.60 -0.03 -1.12", "N 2.85 -1.24 -1.38", "N 2.46 -3.57 -0.56", "B 3.36 -2.47 -0.84", "B -0.69 -1.96 -1.79", "N -3.71 -1.13 -1.29", "B -3.21 -2.46 -1.13", "N -1.78 -2.79 -1.26", "B -2.95 0.13 -1.21", "N -1.55 0.45 -1.30", "N -3.83 1.24 -0.91", "B -3.37 2.50 -0.49", "N 0.05 -4.40 -0.47", "B -1.34 -4.07 -0.68", "N -1.96 2.76 -0.45", "B -1.46 4.03 -0.03", "N 0.38 2.01 -0.89", "B -1.05 1.74 -0.87", "B 0.89 3.27 -0.40"], "top_of_the_path": ["Re -0.26 -0.27 1.77", "N 2.80 1.12 0.99", "B 1.04 -3.36 0.77", "B 1.40 0.90 1.27", "B 1.62 -1.06 1.70", "N 0.62 -2.16 1.45", "B 3.69 -0.03 1.02", "N 2.98 -1.24 1.36", "N 2.45 -3.52 0.51", "B 3.41 -2.46 0.77", "B -0.85 -2.11 1.73", "N -3.71 -1.12 1.40", "B -3.26 -2.49 1.17", "N -1.88 -2.96 1.31", "B -3.04 0.23 1.54", "N -1.80 0.78 2.08", "N -3.88 1.26 0.99", "B -3.38 2.53 0.60", "N 0.05 -4.36 0.46", "B -1.38 -4.14 0.65", "N -1.97 2.81 0.67", "B -1.46 4.04 0.17", "N 0.39 2.02 1.20", "B -1.13 1.86 1.31", "B 0.89 3.25 0.59"]}, "run_times": ["relaxation with r²SCAN+rVV10 in our DFT code (2 atoms): 4 s on 8 vCPUs (AMD EPYC).", "starting structures, relaxed by the learned potential PET-MAD-S 1.6 (96 atoms): 117 s on 4 vCPUs (AMD EPYC).", "relaxation with r²SCAN+rVV10 in our DFT code (96 atoms): 33 s on 16 vCPUs (AMD EPYC).", "r²SCAN+rVV10 relaxations in our DFT code, with searches for lower electronic states, 16 runs (96 to 97 atoms): 25 to 1,653 s each on 16 vCPUs (AMD EPYC, AMD EPYC 9755, Intel Xeon).", "a search for resting places and paths, by the learned potential PET-MAD-S 1.6 (97 atoms): 1,112 s on 8 vCPUs (Intel Xeon).", "r²SCAN+rVV10 climbing elastic band in our DFT code, with a search for lower electronic states at its top, 4 runs (97 atoms): 1,992 to 4,273 s each on 16 vCPUs (AMD EPYC, Intel Xeon).", "single points in our DFT code, with searches for lower electronic states, by r²SCAN+rVV10, rev-vdW-DF2, RPBE, 5 runs (1 to 97 atoms): 37 to 313 s each on 16 vCPUs (AMD EPYC, Intel Xeon).", "HSE06+rVV10 single point in our DFT code, started from r²SCAN+rVV10's, with searches for lower electronic states, 3 runs (97 atoms): 24 to 34 s each on one H100.", "single points in our DFT code, with searches for lower electronic states, by r²SCAN+rVV10 (96 atoms): 133 s on 16 vCPUs (Intel Xeon).", "HSE06+rVV10 single point in our DFT code, started from r²SCAN+rVV10's, with searches for lower electronic states, 2 runs (1 to 96 atoms): 15 to 18 s each on one H200.", "r²SCAN+rVV10 relaxation of the solid metal in our DFT code (2 atoms): 11 s on 8 vCPUs (AMD EPYC)."]}